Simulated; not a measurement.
{"formula": "Ca3CrN4", "space_group": "Pnma", "property": "relaxed structure and formation energy", "method": {"name": "r²SCAN", "program": "dft", "known_error": "On compounds other than oxides and halides in our tests, it missed measured formation enthalpies by 0.06 eV per atom and volumes by 1.6% on average. Its competing phases and elements may have used any of our builds. Put on one zero, their energies agreed within 0.13 meV per atom in nine of ten, but about one magnetic run in fifty ended in another state."}, "notes": ["A learned potential took the relaxation's first steps, and DFT finished it. No distortion of lower symmetry was looked for, except any that an order of spins or orbitals brings, so the crystal may be unstable against one.", "The hull is built from a list of measured and predicted phases of these elements, in the same method. Most of those were relaxed by a learned potential and then loosely by DFT, which in a few left the potential's cell as it was.", "In our tests the cohesive energies of 22 transition metals missed by 0.4 eV per atom on average, and a compound carries its elements' errors in proportion.", "A label such as Ca1 counts that element's sites, in the structure's order.", "The formation energy is relative to fcc Ca, antiferromagnetic bcc Cr and N₂ molecules.", "The gap in r²SCAN is typically 20 to 30% too narrow, by our tests."], "values": {"formation_energy_eV_per_atom": -1.115, "energy_above_hull_meV_per_atom": 61, "cohesive_energy_eV_per_atom": 4.73, "band_gap_eV": 1.76, "gap_is_direct": true, "least_direct_gap_eV": 1.76, "density_g_per_cm3": 3.5, "volume_Å3_per_atom": 13.53, "magnetic_order": "none", "dimensions_of_bonding": 3, "is_polar": false, "nearest_neighbours_Å": {"Cr–N": 1.72, "Ca–N": 2.32}, "neighbours": {"Ca1": "7 N at 2.32 to 2.89 Å", "Ca2": "7 N at 2.46 to 2.84 Å [1 more N at 3.40 Å]", "Cr": "4 N (3 at 1.72 and 1 at 1.75 Å) [CrN₄ tetrahedron, angles 107 to 113°]", "N1": "1 Cr at 1.75 Å and 5 Ca (1 at 2.32, 2 at 2.46 and 2 at 2.47 Å)", "N2": "1 Cr at 1.72 Å and 6 Ca at 2.42 to 2.89 Å", "N3": "1 Cr at 1.72 Å and 5 Ca at 2.50 to 2.85 Å"}, "shortest_distances_of_other_pairs_Å": {"Ca–Cr": 3.0, "Ca–Ca": 3.02}, "lowest_mixture_of_other_formulas": [{"formula": "Ca2CrN3", "space_group": "P-1", "share_of_atoms": 0.562, "formation_energy_eV_per_atom": -1.155}, {"formula": "Ca5CrN5", "space_group": "Pbcm", "share_of_atoms": 0.344, "formation_energy_eV_per_atom": -1.091, "structure_is_by_analogy": true}, {"formula": "CaN2", "space_group": "I4/mmm", "share_of_atoms": 0.094, "formation_energy_eV_per_atom": -0.648, "structure_is_from": "the Materials Project"}], "energy_above_that_mixture_meV_per_atom": -30}, "structure": {"cell": {"a": 7.024, "b": 8.342, "c": 7.388}, "sites": [["Ca", "4c", 0.1451, 0.25, 0.0559], ["Ca", "8d", 0.0583, 0.5442, 0.28], ["Cr", "4c", 0.2127, 0.25, 0.5089], ["N", "4c", 0.1925, 0.25, 0.7454], ["N", "4c", 0.4879, 0.25, 0.0826], ["N", "8d", 0.1686, 0.5773, 0.9488]], "relaxed_in": "r²SCAN", "before_relaxation": {"source": "a calculated one from the Alexandria database", "space_group": "Pnma", "cell": {"a": 7.062, "b": 8.417, "c": 7.461}, "sites": [["Ca", "4c", 0.1451, 0.25, 0.0539], ["Ca", "8d", 0.0589, 0.5449, 0.2799], ["Cr", "4c", 0.2128, 0.25, 0.508], ["N", "4c", 0.1929, 0.25, 0.7452], ["N", "4c", 0.4863, 0.25, 0.0821], ["N", "8d", 0.1676, 0.5769, 0.9474]]}}, "notes_on_the_results": {"notes": ["Through its 7 N, Ca1 shares faces with 6 Ca, edges with 2 Ca and 1 Cr, and corners with 8 Ca and 5 Cr. Through its 7 N, Ca2 shares faces with 4 Ca, edges with 4 Ca and 3 Cr, and corners with 10 Ca and 1 Cr. Through its 4 N, Cr shares edges with 7 Ca, and corners with 7 Ca.", "The crystal lies 61 meV per atom above another structure of this formula, one built by analogy with a form of Sr₃CrN₄, in space group Pbca. That structure has a formation energy of −1.176 eV per atom and 14.7 Å³ per atom, and is listed with 64 atoms in its primitive cell. On its own mesh of k-points, that structure's gap is 1.9 eV in r²SCAN.", "The relaxed crystal is itself among the listed phases, one from Alexandria.", "No moments survive from a start with parallel spins.", "The band gap is direct, at Γ."]}, "run_times": {"relaxation_and_ground_state": ["The learned potential PET-OMat, first guess at the structure, which DFT may not use (32 atoms): 12 s on 4 vCPUs (AMD EPYC).", "r²SCAN single point (32 atoms, 24 k-points, spin-polarised): 32 s on 4 vCPUs (AMD EPYC).", "r²SCAN single point (32 atoms, 96 k-points): 15 s on 16 vCPUs (AMD EPYC).", "r²SCAN relaxation (32 atoms, 24 k-points, 7 steps): 20 s on 16 vCPUs (Intel Xeon).", "r²SCAN single point with band energies (32 atoms, 24 k-points, bands at 54 k-points): 15 s on 16 vCPUs (AMD EPYC).", "r²SCAN single point with band energies (32 atoms, 24 k-points, bands at 4 k-points): 17 s on 4 vCPUs (AMD EPYC).", "Together these used 17 vCPU-minutes."]}}